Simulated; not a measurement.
{"formula": "SrMg4Al", "space_group": "Pmma", "property": "plasma frequency and Fermi velocity", "method": {"name": "r²SCAN", "program": "The DFT code and BoltzTraP2 26.3.1", "known_error": "In our tests on 28 metals, its plasma frequencies missed the measured ones by 13% in the median and were mostly too high, most of all in the magnets Fe and FeSn, at 1.7 and 2.6 times the measured."}, "notes": ["BoltzTraP2 interpolated the bands from 14848 irreducible k-points. The sums over the Fermi surface are at 300 K, without spin–orbit coupling. The plasma frequency is Drude's, unscreened. All electrons are taken to have one mean free path λ, which isn't calculated. Correlations that make electrons heavier are left out."], "values": {"plasma_frequency_eV": 3.56, "rms_fermi_velocity_1e5_m_per_s": 6.11, "resistivity_times_mean_free_path_1e-16_ohm_m2": 25.2, "lowest_plasma_frequency_eV": 2.75, "highest_plasma_frequency_eV": 4.07, "resistivity_times_mean_free_path_along_best_axis_1e-16_ohm_m2": 19.6, "resistivity_times_mean_free_path_along_worst_axis_1e-16_ohm_m2": 37.5}, "structure": {"cell": {"a": 8.598, "b": 4.585, "c": 8.041}, "sites": [["Sr", "2e", 0.25, 0, 0.3808], ["Mg", "2a", 0, 0, 0], ["Mg", "2f", 0.25, 0.5, 0.0364], ["Mg", "4j", 0.0615, 0.5, 0.6996], ["Al", "2e", 0.25, 0, 0.7878]], "relaxed_in": "r²SCAN", "starting_structure": "a calculated one from the Alexandria database"}, "ground_state": {"method": "r²SCAN", "program": "dft", "energy_above_hull_meV_per_atom": 47, "magnetic_order": "none"}, "notes_on_the_results": {"notes": ["The plasma frequency is 4.07 eV along a, 3.73 along b and 2.75 along c, with a root mean square of 3.56. On their own k-mesh, these sums have 0.34 states per eV and atom at the Fermi level.", "The resistivity times λ is 19.6 × 10⁻¹⁶ Ω m² along a, 24.2 along b and 37.5 along c, with a harmonic mean of 25.2."]}, "run_times": {"this_property": ["r²SCAN single point with band energies, 21 runs (12 atoms, 160 k-points): from 10 s (bands at 52 k-points) to 86 s (bands at 1,976 k-points) on 16 vCPUs, summing to 12 min.", "BoltzTraP2, band interpolation and Boltzmann transport, 5 runs (12 atoms): from 3 s (7 bands, 52 irreducible k-points) to 22 s (8 bands, 1,976 irreducible k-points) on 4 vCPUs (AMD EPYC), summing to 42 s.", "BoltzTraP2, band interpolation and Boltzmann transport, 2 runs (12 atoms, 8 bands): 90 s (5,412 irreducible k-points) and 13 min (14,848 irreducible k-points) on 32 vCPUs (AMD EPYC).", "Together these used 11 vCPU-hours."]}}